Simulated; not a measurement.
{"molecule": "Ir(allyl)2", "what": "The cross section and rate for the ionisation of bis(allyl)iridium by electrons, with its polarisability, in the gas", "formula": "C6H10Ir", "ligands": {"allyl": "allyl"}, "about": "Each species is calculated as one molecule in vacuum, in its lowest form found. Molecules are chosen to fill series, and some have never been made.", "series": ["The ions of M(allyl)2, in the gas", "The ions of IrX2, in the gas", "The ions of Ir(allyl)ₙ, in the gas"], "method": {"structure": "The lowest form found of the neutral, a doublet, from starts that the learned potential OrbMol-v2 proposed. It was relaxed in ωB97X-D3(BJ), in PySCF.", "cross_section": "The binary-encounter-Bethe (BEB) model of Kim and Rudd (Phys. Rev. A 50, 3954), a formula with no fitted constant, on the binding and kinetic energies of Hartree–Fock orbitals from PySCF 2.15.1. Those are in def2-TZVP. The level with the largest share (64%) of the orbital that ωB97X-D3(BJ)'s ion lacks is moved to ωB97M-V's vertical ionisation energy, as is any that lies above that, and the others keep Hartree–Fock's energies, which are often too deep. The rates depend strongly on those levels, so they're rougher than the peak. It's the total over all the ions that a collision gives, but leaves out excitation followed by autoionisation. Orbitals of like energies are listed together. Atoms beyond Ne have that basis uncontracted, and SBKJC core potentials, after Huo and Kim (Chem. Phys. Lett. 319, 576). Ionisation from those cores is left out.", "on_G₀W₀'s_levels": "The same sum, on ωB97X-D3(BJ)'s orbitals in that basis, with their binding energies from PySCF's G₀W₀ (density-fitted, by analytic continuation), and with no level moved. Each estimates a band of the photoelectron spectrum, without spin–orbit coupling, though beyond about 20 eV a real band often breaks up into satellites. Levels that DFT puts deeper than 40 eV only keep DFT's energies, and are marked so. A level's make-up is Löwdin's, in the free atoms' orbitals. Each spin has levels of its own, which only roughly stand for the ion's multiplets.", "dipole_and_polarisability": "ωB97M-V without its VV10 term, in PySCF, with all electrons in x2c-TZVPPall and diffuse functions. The polarisability is the electronic part alone, from the dipole in small static fields."}, "checks_against_measurements": ["On 1 measured peak cross section of a transition metal's compound, BEB on Hartree–Fock's levels is off by 0.30 Å² (2.0%), but that is too few to judge. BEB on G₀W₀'s levels is off by 9.7%.", "The rates, and the cross sections away from the peak, aren't checked.", "On 23 measured first photoelectron bands of transition metals' compounds (mostly closed shells), G₀W₀ is off by a mean of 0.25 eV (2.6%) and at most 0.7 eV, which passes the limit of 5% that was set beforehand. Their deeper levels aren't checked.", "On 16 measured polarisabilities (of hydrides, halides, three metallocenes and OsO4), ωB97M-V is off by a mean of 0.31 Å³ (3.6%), which passes the limit of 6% that was set beforehand, as do its trends. It had no case like this one, so this counts as unchecked."], "doubts": ["Some of these results are doubtful; see the notes after them."], "vertical_ionisation_energy_eV": {"ωB97M-V": 7.44, "PBE0-D3(BJ)": 7.37, "r²SCAN-D4": 7.29, "B2GP-PLYP-D3(BJ)": 7.47, "CCSD(T)": 7.35}, "Hartree–Fock_orbitals_[binding_eV,kinetic_eV,electrons]": [[7.8, 31.1, 1, "moved to the ionisation energy"], [8.7, 46.8, 1], [8.8, 30.7, 1], [9.8, 51.1, 2], [10.4, 54.6, 1], [10.7, 53.0, 1], [11.0, 40.1, 1], [11.1, 54.8, 1], [11.2, 33.0, 2], [11.5, 42.0, 1], [11.7, 55.2, 1], [13.1, 29.0, 2], [14.4, 31.4, 6], [15.6, 28.9, 2], [16.1, 31.2, 4], [17.9, 28.1, 3], [18.1, 27.6, 1], [20.8, 32.5, 4], [24.9, 37.7, 4], [29.1, 40.4, 2], [29.9, 38.1, 2], [64.4, 60.5, 2], [66.6, 59.7, 3], [67.4, 60.2, 1], [113.5, 45.7, 2], [305.8, 435.9, 12]], "BEB_cross_section_Å²": {"8 eV": 0.0744, "10 eV": 0.582, "12 eV": 1.68, "15 eV": 3.95, "20 eV": 8.35, "30 eV": 14.7, "50 eV": 19.9, "70 eV": 21.0, "100 eV": 20.4, "200 eV": 16.1, "500 eV": 9.48, "1000 eV": 5.75}, "its_peak": {"eV": 73, "Å²": 21.0}, "BEB_rate_coefficient_for_Maxwellian_electrons_m³_per_s": {"kT = 2 eV": {"value": 9.1e-16, "with_the_methods'_highest_and_lowest_ionisation_energies": [9e-16, 9.5e-16]}, "kT = 3 eV": {"value": 5.9e-15, "with_the_methods'_highest_and_lowest_ionisation_energies": [5.8e-15, 6e-15]}, "kT = 5 eV": {"value": 3.3e-14, "with_the_methods'_highest_and_lowest_ionisation_energies": [3.2e-14, 3.3e-14]}, "kT = 10 eV": {"value": 1.5e-13, "with_the_methods'_highest_and_lowest_ionisation_energies": [1.5e-13, 1.5e-13]}}, "on_G₀W₀'s_levels": {"G₀W₀_levels_[binding_eV,kinetic_eV,electrons,make-up]": [[7.5, 37.2, 1, "72% C 2p, 22% Ir 5d"], [7.6, 48.7, 1, "73% Ir 5d"], [8.0, 49.8, 1, "75% Ir 5d"], [8.3, 53.0, 1, "80% Ir 5d"], [8.6, 34.7, 1, "77% C 2p"], [8.7, 52.7, 2, "79% Ir 5d"], [9.1, 51.9, 1, "77% Ir 5d"], [9.4, 50.5, 1, "69% Ir 5d, 25% C 2p"], [10.4, 43.0, 1, "57% C 2p, 40% Ir 5d"], [10.5, 32.7, 2, "87% C 2p"], [10.7, 43.0, 1, "59% C 2p, 38% Ir 5d"], [12.1, 29.4, 2, "67% C 2p, 22% H 1s"], [13.3, 32.1, 6, "62% C 2p, 32% H 1s"], [14.1, 29.2, 2, "63% C 2p"], [14.7, 31.6, 4, "68% C 2p, 24% H 1s"], [16.3, 28.4, 4, "61% C 2p, 26% H 1s"], [18.6, 33.2, 4, "34% C 2p, 32% H 1s"], [21.6, 38.7, 4, "48% C 2s, 23% C 2p"], [24.9, 41.2, 2, "68% C 2s"], [25.5, 38.7, 2, "61% C 2s"], [58.6, 60.8, 3, "99% Ir 5p", "DFT's"], [59.5, 60.3, 3, "98% Ir 5p", "DFT's"], [102.3, 46.7, 2, "96% Ir 5s", "DFT's"], [279.9, 435.5, 12, "99% C 1s", "DFT's"]], "BEB_cross_section_Å²": {"8 eV": 0.103, "10 eV": 1.21, "12 eV": 2.91, "15 eV": 5.96, "20 eV": 11.3, "30 eV": 18.6, "50 eV": 24.0, "70 eV": 24.9, "100 eV": 23.9, "200 eV": 18.6, "500 eV": 10.8, "1000 eV": 6.54}, "its_peak": {"eV": 68, "Å²": 24.9}, "BEB_rate_coefficient_for_Maxwellian_electrons_m³_per_s": {"kT = 2 eV": 1.5e-15, "kT = 3 eV": 9e-15, "kT = 5 eV": 4.6e-14, "kT = 10 eV": 2e-13}, "agreement": "Its first level, at 7.47 eV, is 1% below ωB97M-V's vertical ionisation energy without its spin–orbit shift. Its peak is 19% above that on Hartree–Fock's levels, and its rate at kT = 3 eV is 54% above theirs."}, "in_ωB97M-V": {"dipole_moment_D": 0.28, "mean_polarisability_Å³": 16.2}, "atoms_in_ωB97X-D3(BJ)_Å": "Ir 0.000 0.000 0.000; C 0.162 -2.058 -0.578; C 1.450 -1.449 -0.455; C 1.799 -0.851 0.797; H -0.241 -2.659 0.246; H -0.167 -2.376 -1.573; H 2.047 -1.238 -1.350; H 2.715 -0.254 0.848; H 1.531 -1.350 1.736; C -0.474 1.571 1.380; C -1.379 1.560 0.272; C -2.113 0.361 0.009; H -0.761 1.096 2.325; H 0.199 2.427 1.489; H -1.332 2.353 -0.484; H -2.535 -0.216 0.841; H -2.686 0.299 -0.921", "notes_on_the_results": {"doubts": ["In ωB97M-V, Ir(allyl)2⁺ at the neutral's structure is a mixture of spins (⟨S²⟩ is 0.37, against 0.00 for a pure singlet), and no energy is corrected for that."]}, "run_times": ["ωB97X-D3(BJ) relaxations of a neutral species, with its vibrations, and its single points in four functionals and with spin–orbit coupling, and its ions at that structure, its Hartree–Fock orbitals and its dipole in small fields, in PySCF (17 atoms): 1,605 s on 8 vCPUs (AMD EPYC).", "ωB97X-D3(BJ) single points of a neutral and its cation, with the neutral's Hartree–Fock orbitals and G0W0 levels, in PySCF (17 atoms): 241 s on 8 vCPUs (Intel Xeon)."]}